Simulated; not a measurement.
{"formula": "CaZn2P2", "space_group": "P-3m1", "property": "phonon spectrum", "method": {"name": "harmonic phonons by finite displacements in r²SCAN", "program": "The DFT code for the forces and phonopy 4.13 for the interpolation, with our own scripts for the force constants and sums", "known_error": "In our tests of r²SCAN on insulators without moments, the highest optical frequency at Γ, without any longitudinal shift, was typically 1.3% from the measured one (91 crystals) and the entropy at 298 K 1.2% (62), with nine in ten within about 6 and 4%, but one soft polar mode was 30% too low."}, "notes": ["The force constants are from frozen waves at 8 distinct wavevectors, on a superlattice that is at least 13 Å across.", "The LO–TO splitting is from Born charges and ε∞ found by perturbation theory with r²SCAN.", "The optical frequencies at Γ are without the shift of the longitudinal modes.", "The sums over the modes are given whether or not the crystal survives to each temperature, and leave out anharmonicity and thermal expansion.", "An instability between the calculated wavevectors could be missed, as could a weak one to a uniform strain.", "The Debye temperature is that of a Debye spectrum with the same mean frequency, and can lie far from the usual one, which rests on the sound waves.", "The dispersion's lines are in the reciprocal axes of the conventional cell, and run from Γ up to the wave that doubles the primitive cell. A point with * is interpolated, which is least sure for the lowest branches, and can make a real mode imaginary. At ζ = 0 the longitudinal modes have their shift for that direction.", "The remaining notes are on the crystal's structure and ground state.", "The gap in r²SCAN is typically 20 to 30% too narrow, by our tests."], "values": {"has_imaginary_modes": false, "highest_frequency_cm-1": 342, "optical_frequencies_at_gamma_cm-1": [92, 92, 134, 156, 156, 214, 231, 272, 272, 280, 280, 303], "highest_longitudinal_frequency_at_gamma_cm-1": 342, "frequencies_at_zone_boundary_cm-1": {"A": [60, 60, 73, 73, 105, 131, 158, 158, 197, 270, 270, 284, 284, 296, 335], "L": [85, 87, 118, 121, 129, 156, 160, 168, 227, 255, 263, 287, 294, 324, 330], "M": [89, 101, 112, 118, 134, 159, 161, 164, 223, 254, 278, 281, 298, 323, 329]}, "dispersion_cm-1": {"(ζ, 0, 0)": {"ζ = 0": [0, 0, 0, 92, 92, 134, 156, 157, 214, 231, 272, 280, 280, 303, 342], "ζ = 1/8*": [38, 43, 73, 98, 107, 132, 155, 161, 215, 220, 273, 284, 292, 301, 341], "ζ = 1/4": [71, 73, 109, 120, 124, 127, 155, 174, 202, 224, 278, 291, 294, 312, 339], "ζ = 3/8*": [85, 95, 113, 122, 128, 143, 158, 180, 209, 242, 281, 285, 295, 321, 334], "ζ = 1/2": [89, 101, 112, 118, 134, 159, 161, 164, 223, 254, 278, 281, 298, 323, 329]}, "(ζ, ζ, 0)": {"ζ = 0": [0, 0, 0, 92, 92, 134, 156, 157, 214, 231, 272, 280, 280, 303, 342], "ζ = 1/6*": [80, 88, 118, 120, 124, 130, 156, 181, 196, 228, 287, 290, 295, 315, 336], "ζ = 1/4": [100, 104, 117, 132, 133, 138, 162, 184, 202, 246, 277, 299, 302, 319, 335], "ζ = 1/3*": [105, 110, 110, 137, 137, 139, 162, 197, 197, 261, 261, 306, 306, 317, 338], "ζ = 1/2": [89, 101, 112, 118, 134, 159, 161, 164, 223, 254, 278, 281, 298, 323, 329]}, "(0, 0, ζ)": {"ζ = 0": [0, 0, 0, 92, 92, 134, 156, 156, 229, 272, 272, 280, 280, 303, 321], "ζ = 1/8*": [19, 19, 35, 91, 91, 134, 156, 156, 225, 272, 272, 281, 281, 301, 324], "ζ = 1/4*": [36, 36, 67, 86, 86, 134, 157, 157, 215, 271, 271, 282, 282, 299, 329], "ζ = 3/8*": [51, 51, 79, 79, 93, 132, 157, 157, 203, 270, 270, 283, 283, 297, 333], "ζ = 1/2": [60, 60, 73, 73, 105, 131, 158, 158, 197, 270, 270, 284, 284, 296, 335]}}, "density_of_states": {"bin_width_cm-1": 20, "percent_of_modes": [0, 0, 1, 3, 9, 11, 13, 7, 6, 5, 4, 2, 5, 5, 12, 6, 10, 0]}, "mean_frequency_cm-1": 198, "mean_frequency_by_element_cm-1": {"Ca": 177, "Zn": 137, "P": 269}, "debye_temperature_of_the_mean_frequency_K": 379, "widest_gap_cm-1": 0, "zero_point_energy_meV_per_atom": 36.7, "vibrational_free_energy_meV_per_atom": {"50 K": 36, "100 K": 34, "200 K": 18, "298 K": -8, "600 K": -131, "1000 K": -352}, "vibrational_entropy_J_per_K_mol_atoms": {"50 K": 2.3, "100 K": 8.9, "200 K": 21.1, "298 K": 29.8, "600 K": 46.5, "1000 K": 59.1}, "isochoric_heat_capacity_J_per_K_mol_atoms": {"50 K": 5.6, "100 K": 13.7, "200 K": 20.8, "298 K": 22.9, "600 K": 24.4, "1000 K": 24.7}, "isochoric_specific_heat_at_298_K_J_per_g_K": 0.491, "mean_on_site_force_constant_N_per_m": {"Ca": 79, "Zn": 85, "P": 141}, "rms_displacement_along_one_axis_at_298_K_Å": {"Ca": 0.09, "Zn": 0.096, "P": 0.08}, "rms_displacement_along_one_axis_at_0_K_Å": {"Ca": 0.051, "Zn": 0.047, "P": 0.048}, "rms_displacement_by_axis_at_298_K_Å": {"Ca": {"c": 0.092, "perpendicular to c": 0.089}, "Zn": {"c": 0.102, "perpendicular to c": 0.093}, "P": {"c": 0.084, "perpendicular to c": 0.078}}}, "structure": {"cell": {"a": 4.013, "c": 6.812}, "sites": [["Ca", "1a", 0, 0, 0], ["Zn", "2d", "1/3", "2/3", 0.3668], ["P", "2d", "1/3", "2/3", 0.7367]], "relaxed_in": "r²SCAN", "starting_structure": "a measured one from the Crystallography Open Database"}, "ground_state": {"method": "r²SCAN", "program": "dft", "energy_above_hull_meV_per_atom": 0, "magnetic_order": "none"}, "notes_on_the_results": {"notes": ["The zone's boundary is listed only where a wave doubles the cell. The softest mode there has 53% of its kinetic energy on Zn, 26% on P and 21% on Ca, and moves the atoms mostly perpendicular to c. Ca moves furthest.", "The spectrum has no gap wider than 6 cm⁻¹."]}, "run_times": {"this_property": ["r²SCAN single point, 23 runs: from 8 s (5 atoms, 288 k-points) to 36 s (10 atoms, 144 k-points) on 4 vCPUs (AMD EPYC), summing to 9.0 min.", "r²SCAN single point, 18 runs (20 atoms, 72 k-points): 14 to 21 s each on 16 vCPUs (AMD EPYC), summing to 5.3 min.", "r²SCAN DFPT permittivity and Born charges with their ground state (5 atoms, 288 k-points, further k-points of its own for the field's response): 38 s on 4 vCPUs (AMD EPYC).", "phonopy, phonon spectrum and thermal properties from given force constants (5 atoms): 2 s on 4 vCPUs (Intel Xeon).", "phonopy, phonon density of states from given force constants (5 atoms): 3 s on 4 vCPUs (Intel Xeon).", "phonopy, phonon dispersion from given force constants (5 atoms): 2 s on 4 vCPUs (Intel Xeon).", "Together these used 2.1 vCPU-hours."]}}